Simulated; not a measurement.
{"material": "amorphous Si₀.₉Al₀.₁O₁.₉₅ on SiGe₃", "family": "amorphous insulators on silicon, germanium and other cubic channels", "design": {"channel": "SiGe3", "host": "Si", "guest": "Al", "share": 0.1, "nitrogen": 0}, "what": "one cell of amorphous Si₀.₉Al₀.₁O₁.₉₅", "formula": "Al4O78Si36", "method": "Quenched from the melt with the learned potential PET-MAD, which also gave the vibrations, and relaxed with its cell in r²SCAN (our DFT code). The gap with vibrations is from one snapshot, so its difference from the gap at rest is noisy. A gap is at Γ. It passes over one filled level for every 20 anions, and up to as many empty ones that are spread over fewer than ten atoms. The optical permittivity is from r²SCAN in VASP.", "check_against_measurements": {"summary": "This method failed its check, against internal photoemission from one group on 12 channels and photoemission from seven groups on silicon. Between channels, a change in the insulator's conduction edge over the channel's valence edge was 0.68 eV off (root mean square), where 0.5 was allowed and predicting no change gives 0.70. A change of insulator was 0.69 eV off for electrons, against 0.64, and 0.87 for holes, against 0.92. Without silica, both were about twice as far off as predicting no change. Against internal photoemission, the conduction edges of insulators other than silica lay 0.5 eV too low on silicon, on average, and 0.5 eV too high on germanium. Barriers for holes were 0.7 eV too high on average, and Al₂O₃'s and HfO₂'s on silicon 0.9 to 2.3 eV too high. Nine of the alloy channels weren't compared, SiGe among them. The channel's gap, which the barrier for electrons subtracts, is unchecked, as are the density, the permittivity and the bonds.", "properties": {}}, "caveats": ["By our own rule, a cell is partly crystallised if its cations' strongest Bragg peak is over half a perfect crystal's. Glassy ones have 0.15 to 0.4 of it, and some lie between.", "The hybrid's gaps of these glasses can miss those of real films by about 2 eV either way. Silica's is 9.9 eV against a measured 8.9 (Afanas'ev and Stesmans, 2000)."], "quench_ps": 13.8, "partly_crystallised": false, "density_g_cm3": 2.317, "optical_permittivity_zz": 2.212, "gap_ev": {"r2scan": 5.45, "hse06": 6.563, "dielectric_dependent_pbe0": 9.453, "dielectric_dependent_pbe0_with_vibrations": 8.879}, "cations": {"Al": {"anions_around": 4.0, "median_bond_angstrom": 1.753}, "Si": {"anions_around": 4.0, "median_bond_angstrom": 1.62}}, "largest_force_left_ev_angstrom": 0.035, "structure_from_learned_potential": {"lattice_angstrom": [[11.946, 0.0, 0.0], [0.0, 11.946, 0.0], [0.0, 0.0, 11.946]], "sites_fractional": [["O", 0.6511, 0.8832, 0.3936], ["Si", 0.0747, 0.7574, 0.6676], ["O", 0.3919, 0.0413, 0.9836], ["O", 0.7532, 0.3634, 0.224], ["Si", 0.5145, 0.554, 0.4132], ["O", 0.9993, 0.4681, 0.6948], ["Si", 0.679, 0.5467, 0.7795], ["O", 0.6062, 0.7517, 0.1795], ["O", 0.7167, 0.653, 0.8689], ["Al", 0.8293, 0.6134, 0.9792], ["O", 0.169, 0.9734, 0.0773], ["O", 0.1979, 0.1534, 0.901], ["O", 0.3556, 0.6169, 0.6825], ["O", 0.1788, 0.7725, 0.7594], ["O", 0.1498, 0.6598, 0.6017], ["O", 0.919, 0.2181, 0.3301], ["O", 0.0895, 0.8129, 0.1959], ["O", 0.8088, 0.3836, 0.4303], ["Si", 0.6253, 0.9272, 0.6763], ["Si", 0.0569, 0.0147, 0.6232], ["O", 0.1234, 0.1783, 0.3189], ["O", 0.4379, 0.795, 0.0575], ["O", 0.5713, 0.5807, 0.7071], ["O", 0.3757, 0.5642, 0.1238], ["O", 0.5478, 0.2298, 0.7023], ["Si", 0.5985, 0.1399, 0.7881], ["Si", 0.503, 0.1058, 0.0184], ["O", 0.8139, 0.2951, 0.0154], ["Si", 0.6205, 0.7838, 0.4881], ["Al", 0.5712, 0.0011, 0.3374], ["O", 0.5463, 0.6847, 0.4356], ["Si", 0.3389, 0.4458, 0.0646], ["O", 0.1184, 0.2805, 0.721], ["Al", 0.8049, 0.8455, 0.4119], ["Si", 0.7453, 0.4482, 0.3292], ["O", 0.4015, 0.5429, 0.3397], ["O", 0.1886, 0.9688, 0.3136], ["Si", 0.8769, 0.6615, 0.2358], ["O", 0.9206, 0.0637, 0.6682], ["Si", 0.8916, 0.1858, 0.0319], ["O", 0.7568, 0.9115, 0.1734], ["O", 0.1389, 0.6701, 0.0296], ["O", 0.7117, 0.002, 0.605], ["Si", 0.5535, 0.4621, 0.9694], ["O", 0.614, 0.3922, 0.0659], ["Si", 0.651, 0.7786, 0.8668], ["O", 0.2829, 0.105, 0.463], ["Si", 0.1125, 0.685, 0.1634], ["O", 0.4177, 0.2609, 0.5324], ["Si", 0.7083, 0.0382, 0.1496], ["Si", 0.342, 0.6172, 0.2442], ["O", 0.0037, 0.0238, 0.2238], ["O", 0.1759, 0.5691, 0.814], ["O", 0.5405, 0.5973, 0.989], ["O", 0.4271, 0.416, 0.9646], ["Si", 0.424, 0.274, 0.6664], ["Si", 0.48, 0.8127, 0.1858], ["O", 0.7979, 0.5031, 0.0585], ["O", 0.7952, 0.5318, 0.7146], ["O", 0.4795, 0.5015, 0.531], ["O", 0.7487, 0.7523, 0.5137], ["O", 0.8112, 0.178, 0.5149], ["Si", 0.3677, 0.2289, 0.185], ["O", 0.1429, 0.0648, 0.7108], ["O", 0.9873, 0.3084, 0.5357], ["O", 0.3937, 0.7403, 0.2594], ["O", 0.5566, 0.8451, 0.5929], ["O", 0.9309, 0.5845, 0.8827], ["O", 0.3234, 0.2046, 0.7249], ["O", 0.3362, 0.3598, 0.1645], ["Si", 0.1979, 0.178, 0.7706], ["Si", 0.8237, 0.0505, 0.5529], ["Si", 0.8689, 0.1572, 0.7816], ["O", 0.8143, 0.0953, 0.0914], ["O", 0.2657, 0.1591, 0.1386], ["O", 0.3322, 0.6559, 0.9206], ["O", 0.6964, 0.8257, 0.9832], ["O", 0.6694, 0.0846, 0.2681], ["O", 0.6965, 0.8481, 0.7626], ["Si", 0.9254, 0.5684, 0.7486], ["Si", 0.4036, 0.1638, 0.4376], ["O", 0.5573, 0.1721, 0.9108], ["Si", 0.2292, 0.6489, 0.7156], ["Si", 0.7129, 0.8015, 0.115], ["O", 0.2068, 0.627, 0.243], ["O", 0.9959, 0.619, 0.1903], ["O", 0.2218, 0.4719, 0.0022], ["O", 0.4182, 0.4049, 0.7083], ["O", 0.5181, 0.7629, 0.8606], ["O", 0.0779, 0.0558, 0.4975], ["O", 0.608, 0.0276, 0.0588], ["O", 0.8999, 0.2774, 0.7334], ["O", 0.9243, 0.1401, 0.9042], ["O", 0.6362, 0.4471, 0.8602], ["O", 0.3954, 0.2223, 0.3167], ["Si", 0.8855, 0.273, 0.4496], ["Si", 0.1711, 0.0758, 0.396], ["Al", 0.2528, 0.0785, 0.0178], ["Si", 0.4537, 0.5256, 0.6592], ["O", 0.5556, 0.015, 0.751], ["O", 0.9938, 0.2125, 0.1189], ["O", 0.4812, 0.1974, 0.1162], ["O", 0.4877, 0.9341, 0.2373], ["O", 0.6189, 0.4843, 0.362], ["O", 0.9596, 0.6914, 0.6987], ["O", 0.871, 0.9642, 0.4644], ["Si", 0.1167, 0.9465, 0.197], ["Si", 0.0095, 0.159, 0.2457], ["O", 0.8158, 0.7057, 0.1087], ["O", 0.7368, 0.1381, 0.7833], ["Si", 0.4516, 0.6998, 0.9637], ["Si", 0.7469, 0.3852, 0.091], ["Si", 0.2116, 0.5939, 0.9435], ["Si", 0.006, 0.3353, 0.6691], ["O", 0.0422, 0.8803, 0.6229], ["O", 0.8093, 0.5629, 0.2951], ["O", 0.5015, 0.0724, 0.4412], ["O", 0.874, 0.7705, 0.3104]]}, "structure_after_r2scan": {"lattice_angstrom": [[11.898, 0.209, 0.017], [0.209, 12.076, -0.285], [0.017, -0.285, 11.819]], "sites_fractional": [["O", 0.6449, 0.8816, 0.3943], ["Si", 0.0692, 0.7554, 0.6644], ["O", 0.3945, 0.0451, 0.9844], ["O", 0.7685, 0.3659, 0.2194], ["Si", 0.5171, 0.5556, 0.414], ["O", 0.0004, 0.4641, 0.6897], ["Si", 0.6808, 0.5429, 0.7764], ["O", 0.6088, 0.7578, 0.1771], ["O", 0.7166, 0.6502, 0.8673], ["Al", 0.8324, 0.6099, 0.9764], ["O", 0.1739, 0.9743, 0.0738], ["O", 0.1937, 0.1518, 0.9043], ["O", 0.3557, 0.6196, 0.6727], ["O", 0.1708, 0.7678, 0.7601], ["O", 0.1478, 0.6586, 0.593], ["O", 0.9072, 0.2078, 0.3327], ["O", 0.0877, 0.8149, 0.1852], ["O", 0.8047, 0.3833, 0.4336], ["Si", 0.6264, 0.9303, 0.6819], ["Si", 0.0563, 0.0111, 0.623], ["O", 0.1156, 0.1731, 0.324], ["O", 0.4324, 0.7938, 0.0583], ["O", 0.5689, 0.576, 0.7097], ["O", 0.3816, 0.5631, 0.1233], ["O", 0.5422, 0.2325, 0.7124], ["Si", 0.5975, 0.1458, 0.7965], ["Si", 0.5044, 0.1067, 0.0243], ["O", 0.8141, 0.2881, 0.009], ["Si", 0.6177, 0.7869, 0.49], ["Al", 0.5686, 0.0019, 0.3388], ["O", 0.5459, 0.6842, 0.4447], ["Si", 0.3459, 0.4452, 0.0617], ["O", 0.1141, 0.2753, 0.7242], ["Al", 0.8007, 0.8464, 0.4138], ["Si", 0.7529, 0.4503, 0.3285], ["O", 0.4022, 0.55, 0.3418], ["O", 0.191, 0.9665, 0.308], ["Si", 0.88, 0.6573, 0.2358], ["O", 0.9195, 0.0678, 0.6669], ["Si", 0.8909, 0.1792, 0.0324], ["O", 0.7638, 0.9118, 0.1725], ["O", 0.1409, 0.6659, 0.0229], ["O", 0.7122, 0.0015, 0.6114], ["Si", 0.5607, 0.4637, 0.967], ["O", 0.6239, 0.406, 0.0687], ["Si", 0.6522, 0.7772, 0.8655], ["O", 0.2782, 0.1065, 0.4641], ["Si", 0.1144, 0.686, 0.158], ["O", 0.4067, 0.2635, 0.5409], ["Si", 0.7107, 0.037, 0.1522], ["Si", 0.3466, 0.6227, 0.2445], ["O", 0.0018, 0.0202, 0.2197], ["O", 0.182, 0.5646, 0.8031], ["O", 0.5421, 0.5981, 0.9846], ["O", 0.4385, 0.4114, 0.9628], ["Si", 0.4179, 0.2776, 0.6757], ["Si", 0.4793, 0.8151, 0.186], ["O", 0.8158, 0.4972, 0.0505], ["O", 0.7957, 0.5311, 0.7055], ["O", 0.4875, 0.4946, 0.5272], ["O", 0.7478, 0.7579, 0.5151], ["O", 0.7991, 0.1791, 0.5199], ["Si", 0.362, 0.2348, 0.1899], ["O", 0.1454, 0.0626, 0.7084], ["O", 0.9794, 0.2956, 0.5392], ["O", 0.4009, 0.7422, 0.2623], ["O", 0.5531, 0.8537, 0.596], ["O", 0.9338, 0.5895, 0.8756], ["O", 0.3214, 0.2092, 0.7353], ["O", 0.336, 0.3638, 0.1614], ["Si", 0.1958, 0.1759, 0.774], ["Si", 0.8183, 0.0531, 0.5546], ["Si", 0.8679, 0.161, 0.7842], ["O", 0.8121, 0.0959, 0.0929], ["O", 0.2613, 0.1663, 0.1404], ["O", 0.3358, 0.652, 0.9146], ["O", 0.7006, 0.8247, 0.9828], ["O", 0.6686, 0.0809, 0.2744], ["O", 0.6958, 0.8463, 0.7636], ["Si", 0.9251, 0.5694, 0.7402], ["Si", 0.3947, 0.1687, 0.4406], ["O", 0.5592, 0.1772, 0.9234], ["Si", 0.2269, 0.6471, 0.7078], ["Si", 0.7169, 0.8024, 0.1149], ["O", 0.2111, 0.6371, 0.2407], ["O", 0.0017, 0.6195, 0.1869], ["O", 0.2318, 0.4708, 0.9925], ["O", 0.4139, 0.411, 0.7104], ["O", 0.519, 0.7631, 0.8604], ["O", 0.0765, 0.0454, 0.4961], ["O", 0.6094, 0.0254, 0.0611], ["O", 0.8977, 0.2807, 0.7435], ["O", 0.9262, 0.1307, 0.9027], ["O", 0.646, 0.4449, 0.8569], ["O", 0.381, 0.2324, 0.3246], ["Si", 0.8748, 0.2677, 0.4538], ["Si", 0.1681, 0.072, 0.3963], ["Al", 0.2526, 0.08, 0.0189], ["Si", 0.4537, 0.5233, 0.6562], ["O", 0.5576, 0.0209, 0.7608], ["O", 0.9911, 0.2071, 0.1221], ["O", 0.4806, 0.1962, 0.1289], ["O", 0.4825, 0.9378, 0.2376], ["O", 0.6238, 0.4907, 0.353], ["O", 0.9557, 0.6892, 0.6903], ["O", 0.8661, 0.9657, 0.4617], ["Si", 0.1181, 0.9449, 0.1905], ["Si", 0.0037, 0.1536, 0.2473], ["O", 0.8157, 0.6997, 0.1092], ["O", 0.7355, 0.1465, 0.7861], ["Si", 0.4522, 0.6998, 0.9593], ["Si", 0.7576, 0.3883, 0.0866], ["Si", 0.2176, 0.5893, 0.9345], ["Si", 0.0016, 0.3307, 0.6724], ["O", 0.0376, 0.8791, 0.6254], ["O", 0.8205, 0.5601, 0.298], ["O", 0.4971, 0.08, 0.4417], ["O", 0.8723, 0.7682, 0.3113]]}, "run_times": ["r²SCAN and HSE06 on the channel's crystal in our DFT code (8 atoms): 227 s on 16 vCPUs (AMD EPYC).", "melt, quench and vibrations of the glass with PET-MAD, 6 runs (118 atoms): 2,426 to 2,746 s each on 4 vCPUs (AMD EPYC).", "r²SCAN relaxation of the glass in our DFT code, 6 runs (118 atoms): 82 to 181 s each on 16 vCPUs (AMD EPYC, Intel Xeon).", "levels of the glass in our DFT code, once with HSE06 and twice with dielectric-dependent PBE0, 6 runs (118 atoms): 219 to 574 s each on 16 vCPUs (AMD EPYC, Intel Xeon).", "melt and quench of the insulator on the channel with PET-MAD, 10 runs (234 atoms): 566 to 1,296 s each on 16 vCPUs (AMD EPYC, Intel Xeon).", "r²SCAN relaxation of the stack in our DFT code, 10 runs (234 atoms): 288 to 669 s each on 16 vCPUs (AMD EPYC, Intel Xeon)."]}